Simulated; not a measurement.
{"conductor": "Ag (fcc)", "space_group": "Fm-3m (225)", "shape": "a free-standing wire along [110]", "atoms_in_the_bare_cut's_repeat": "Ag55", "nominal_diameter_nm_at_r²SCAN's_lattice": 2.04, "series": ["The wires of Ag (fcc) along [110]"], "about": "The ballistic conductance counts the channels that are open along the current, with the atoms at rest. It's the most that this perfect periodic structure could pass, with ideal contacts, and isn't a resistivity: a real line conducts far less once it's longer than a mean free path, and roughness can scatter its surface's states most.", "method": "Plane-wave PAW DFT in VASP, in r²SCAN, PBEsol and RPBE, at 450 eV, with the datasets Ag, about 11 Å of vacuum and no dipole correction. The structure is r²SCAN's, and in PBEsol and RPBE it's scaled evenly to that method's own bulk volume, without being relaxed again. The self-consistent run, which gives the work function, has a Gaussian smearing of 0.06 eV, and k-points that span 60 Å or more. In its fixed potential we took the bands and their slopes at 66 k-points in r²SCAN, on a mesh that is 3 times as fine near the Fermi level. Our own script then continued each level linearly across its cell of that mesh, found the chemical potential at 300 K, and averaged the number of open channels over the electrons' energies. The bulk's values are calculated likewise, along the same direction. The nominal diameter and cross-section are those of a cylinder that holds the conductor's atoms at the bulk's mean volume for an atom. The excess energy is at 0 K, over as much of the bulk crystal as its atoms make. 1 fΩ m² is 10⁻¹⁵ Ω m², and one quantum is 77.5 µS.", "structure_found_by": "Of the round cuts of about this diameter through the crystal, we took the one that breaks the fewest bonds for its girth, by a count of bonds and not by DFT. It keeps r²SCAN's bulk lattice along its axis, in the shortest repeat. PBEsol relaxed all its atoms, both as cut and from a shaken start with no symmetry. The shaken one ended no lower, to within 14 meV, so r²SCAN then relaxed the other. Longer repeats and other packings weren't searched, so it needn't be the lowest form, and a real wire might reconstruct or break up. r²SCAN's relaxation has 0.1 eV of smearing, and k-points that span 40 Å or more. With those it also tried a start with parallel moments and one with mixed signs. No moment of 0.1 μB stayed that lowers the cell by 3 meV, so the final runs start with no spin.", "tests": "Our sums gave free electrons' exact conductance within 1% in one, two and three dimensions, but they can miscount at a node or a small gap, usually upwards, unless the mesh there is very fine. Several metals' bulk conductances are within about 1% of those that a second code, our DFT code, gave by another method, and CoSi's and CuAl2's within 3%. A finer mesh moved most tested bulks' by at most about 1%. In six wires, of Cu, Ru, Mo, NiAl, CoSi and NbAs, a cutoff of 600 eV, 5 Å more vacuum or denser k-points in the self-consistent run moved r²SCAN's conductance by at most 1.3%, its excess energy by 0.2% and its work function by 0.09 eV (2%). Two other settings matter more. ", "lab_check": "The conductance hasn't been checked against measurements. The work functions missed our check, on 24 clean faces of ten elements, in films of 1.5 nm or more, against Derry, Kern and Worth's recommended values (as arXiv:1902.07811 quotes them). On average r²SCAN's were 0.28 eV (5.9%) off, PBEsol's 0.20 eV (4.2%) and RPBE's 0.41 eV (8.7%), mostly too low, where our mark was 5%. Their changes between faces were 38 to 43% off, against a mark of 35%, though about 89% had the right sign.", "results": {"r²SCAN": {"ballistic_conductance_along": {"[110]": {"in_quanta_of_2e2_over_h": 37.8, "per_area_of_the_cross_section_per_fOhm_m2": 0.894, "the_bulk's_per_fOhm_m2": 0.907, "over_the_bulk's": 0.985, "quanta_with_the_chemical_potential_shifted_by_eV": {"-0.2": 37.3, "-0.1": 38.4, "+0.1": 37.5, "+0.2": 37.0}, "conductivity_over_the_bulk's_if_all_states_had_one_lifetime": 0.914}}, "density_of_states_at_the_chemical_potential_per_eV_and_atom_of_the_conductor": 0.267, "the_bulk's_density_of_states": 0.258, "work_function_eV": 4.24, "excess_energy_eV_per_atom": 0.213, "excess_energy_per_nominal_surface_J_m2": 1.01}, "PBEsol": {"lengths_scaled_by": 0.9872, "ballistic_conductance_along": {"[110]": {"in_quanta_of_2e2_over_h": 36.2, "per_area_of_the_cross_section_per_fOhm_m2": 0.877, "the_bulk's_per_fOhm_m2": 0.925, "over_the_bulk's": 0.948, "quanta_with_the_chemical_potential_shifted_by_eV": {"-0.2": 36.4, "-0.1": 36.6, "+0.1": 36.1, "+0.2": 35.8}, "conductivity_over_the_bulk's_if_all_states_had_one_lifetime": 0.823}}, "density_of_states_at_the_chemical_potential_per_eV_and_atom_of_the_conductor": 0.269, "the_bulk's_density_of_states": 0.262, "work_function_eV": 4.42, "excess_energy_eV_per_atom": 0.228, "excess_energy_per_nominal_surface_J_m2": 1.11}, "RPBE": {"lengths_scaled_by": 1.0253, "ballistic_conductance_along": {"[110]": {"in_quanta_of_2e2_over_h": 37.4, "per_area_of_the_cross_section_per_fOhm_m2": 0.841, "the_bulk's_per_fOhm_m2": 0.867, "over_the_bulk's": 0.97, "quanta_with_the_chemical_potential_shifted_by_eV": {"-0.2": 36.9, "-0.1": 37.3, "+0.1": 37.4, "+0.2": 37.3}, "conductivity_over_the_bulk's_if_all_states_had_one_lifetime": 0.887}}, "density_of_states_at_the_chemical_potential_per_eV_and_atom_of_the_conductor": 0.315, "the_bulk's_density_of_states": 0.284, "work_function_eV": 4.06, "excess_energy_eV_per_atom": 0.135, "excess_energy_per_nominal_surface_J_m2": 0.61}}, "agreement_on_the_conductance_per_area": {"[110]": {"range_across_methods_as_percent_of_their_mean": 6, "it_is": "within 3% of the bulk's in at least one method"}}, "inside_the_wire": {"about": "In r²SCAN. The shares of the conductance along [110] weigh each state by its projections on the atoms' spheres, which favour d orbitals.", "a_bond_joins_atoms_of_the_ideal_cut_within_A": 3.48, "percent_of_the_bulk's_bonds_lost": 13, "mean_change_in_a_bond's_length_percent": -0.5, "widest_distance_across_between_nuclei_A": 20.0, "percent_of_atoms_that_lost_a_bond": 42, "percent_of_the_conductance_on_those": 41}, "structure_in_r²SCAN": {"repeat_A": [[2.9027, 0.0, 0.0]], "currents'_directions": {"[110]": [1.0, 0.0, 0.0]}, "atoms_A": [["Ag", 0.0, 6.54, 14.439], ["Ag", 0.0, 8.23, 12.047], ["Ag", 1.451, 9.04, 14.412], ["Ag", 1.451, 5.727, 12.071], ["Ag", 1.451, 7.353, 16.803], ["Ag", 1.451, 10.73, 12.024], ["Ag", 1.451, 4.039, 14.439], ["Ag", 1.451, 7.397, 9.69], ["Ag", 0.0, 9.848, 16.775], ["Ag", 0.0, 11.537, 14.385], ["Ag", 0.0, 4.848, 16.809], ["Ag", 0.0, 9.902, 9.661], ["Ag", 0.0, 4.888, 9.709], ["Ag", 0.0, 3.221, 12.067], ["Ag", 0.0, 8.186, 19.163], ["Ag", 0.0, 13.235, 12.022], ["Ag", 1.451, 12.349, 16.75], ["Ag", 1.451, 5.69, 19.17], ["Ag", 1.451, 12.409, 9.668], ["Ag", 0.0, 1.539, 14.424], ["Ag", 0.0, 6.548, 7.339], ["Ag", 1.451, 2.34, 16.788], ["Ag", 1.451, 9.045, 7.304], ["Ag", 1.451, 10.679, 19.128], ["Ag", 1.451, 14.033, 14.383], ["Ag", 1.451, 2.37, 9.698], ["Ag", 1.451, 0.733, 12.049], ["Ag", 1.451, 4.04, 7.371], ["Ag", 0.0, 3.196, 19.13], ["Ag", 0.0, 11.54, 7.33], ["Ag", 0.0, 13.18, 19.096], ["Ag", 0.0, 14.838, 16.751], ["Ag", 0.0, 6.532, 21.541], ["Ag", 0.0, 14.925, 9.668], ["Ag", 1.451, 9.008, 21.526], ["Ag", 1.451, 15.738, 12.008], ["Ag", 0.0, -0.17, 16.793], ["Ag", 0.0, 8.211, 4.937], ["Ag", 0.0, -0.11, 9.699], ["Ag", 0.0, 1.542, 7.361], ["Ag", 1.451, -0.966, 14.464], ["Ag", 1.451, 5.75, 4.963], ["Ag", 1.451, 4.056, 21.531], ["Ag", 1.451, 14.09, 7.339], ["Ag", 0.0, 11.471, 21.5], ["Ag", 0.0, 16.534, 14.337], ["Ag", 1.451, 0.644, 19.118], ["Ag", 1.451, 10.676, 4.929], ["Ag", 0.0, -1.67, 12.118], ["Ag", 0.0, 3.301, 5.083], ["Ag", 1.451, 15.67, 19.097], ["Ag", 0.0, 1.593, 21.392], ["Ag", 0.0, 13.137, 5.064], ["Ag", 1.451, 13.926, 21.379], ["Ag", 1.451, 17.238, 16.69]]}, "run_times": ["r²SCAN relaxation of a bulk crystal, in VASP (1 atoms): 16 s on 16 vCPUs (Intel Xeon).", "r²SCAN bands of a bulk crystal, in VASP (1 atoms): 154 s on 16 vCPUs (AMD EPYC).", "PBEsol relaxation of a bulk crystal, in VASP, 2 runs (1 atoms): 5 to 8 s each on 16 vCPUs (Intel Xeon).", "PBEsol bands of a bulk crystal, in VASP (1 atoms): 69 s on 16 vCPUs (AMD EPYC).", "RPBE relaxation of a bulk crystal, in VASP, 2 runs (1 atoms): 6 to 12 s each on 16 vCPUs (Intel Xeon).", "RPBE bands of a bulk crystal, in VASP (1 atoms): 113 s on 16 vCPUs (Intel Xeon).", "PBEsol relaxation of a wire, in VASP, 2 runs (55 atoms): 5,072 to 7,365 s each on 32 vCPUs (AMD EPYC, Intel Xeon).", "r²SCAN relaxation of a wire, in VASP (55 atoms): 6,480 s on 32 vCPUs (AMD EPYC).", "r²SCAN single point of a wire, in VASP, 2 runs (55 atoms): 2,944 to 8,536 s each on 32 vCPUs (AMD EPYC, Intel Xeon).", "r²SCAN bands of a wire, in VASP (55 atoms): 12,585 s on 32 vCPUs (Intel Xeon).", "r²SCAN single point of a bulk crystal, in VASP (1 atoms): 159 s on 16 vCPUs (AMD EPYC).", "PBEsol bands of a wire, in VASP (55 atoms): 7,004 s on 32 vCPUs (AMD EPYC).", "PBEsol single point of a bulk crystal, in VASP (1 atoms): 32 s on 16 vCPUs (AMD EPYC).", "RPBE bands of a wire, in VASP (55 atoms): 11,580 s on 32 vCPUs (Intel Xeon).", "RPBE single point of a bulk crystal, in VASP (1 atoms): 54 s on 16 vCPUs (Intel Xeon)."]}